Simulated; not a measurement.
{"formula": "Cu2CrS4", "space_group": "P-42m", "property": "band gap", "method": {"name": "HSE06, without phonons or spin–orbit coupling, but for the values that name the coupling", "program": "dft", "known_error": "In our tests on eight compounds of Cr, Fe, Co or Ni without moments, HSE06's gap was always wider than the measured one, by 0.5 to 2.3 eV, about as much as it lay above plain r²SCAN's."}, "values": {"band_gap_eV": 1.13, "gap_type": "indirect", "valence_top_at": "M", "conduction_bottom_at": "Γ", "least_direct_gap_eV": 1.28, "least_direct_gap_at": "M", "band_gap_with_spin_orbit_eV": 1.13}, "structure": {"cell": {"a": 5.207, "c": 5.124}, "sites": [["Cu", "2e", 0.5, 0, 0], ["Cr", "1a", 0, 0, 0], ["S", "4n", 0.2301, 0.2301, 0.2503]], "relaxed_in": "r²SCAN+rVV10", "starting_structure": "a calculated one, made by putting other elements into a structure from the Materials Project or the Crystallography Open Database and relaxing it with the learned potential PET-OMat"}, "ground_state": {"method": "r²SCAN+rVV10", "program": "dft", "energy_above_hull_meV_per_atom": 153, "band_gap_eV": 0.38, "magnetic_order": "none"}, "notes_on_the_results": {"notes": ["Spin–orbit coupling doesn't change the gap in r²SCAN on this structure, and so is taken not to change HSE06's.", "The remaining notes are on the crystal's structure and ground state.", "Another structure of this formula, one built by analogy with a form of Cu₂WS₄, in space group I-42m, lies 7 meV per atom below the crystal."]}, "run_times": {"this_property": ["HSE06 single point with band energies (7 atoms, 108 k-points, bands at 5 k-points): 15 s on 16 vCPUs (AMD EPYC).", "r²SCAN single point, 2 runs (7 atoms): 6 s (72 k-points) and 13 s (250 k-points) on 4 vCPUs (Intel Xeon 6975P-C).", "r²SCAN single point with band energies, 2 runs (7 atoms, 150 k-points): 7 s (bands at 6 k-points) and 20 s (bands at 107 k-points) on 4 vCPUs (Intel Xeon 6975P-C).", "r²SCAN+SOC single point with band energies (7 atoms, 108 k-points, with a search for the band edges over many further k-points): 14 s on 16 vCPUs (AMD EPYC).", "Together these used 11 vCPU-minutes.", "Of these, the runs added for a study of the band edges with spin–orbit coupling (methods run: r²SCAN, r²SCAN+SOC) used 6.8 vCPU-minutes.", "A calculation may also rest on runs that weren't added for it."]}}